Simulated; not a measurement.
{"material": "amorphous AlN", "defect": "Au in place of Al", "method": "These results are calculated by density functional theory, in the hybrid HSE06 unless a key names another functional. The film is modelled by 6 periodic cells, with no surface, which were chosen from 12 for a low energy and a wide gap. First the learned potential PET-MAD-S 1.6 quenched them from the melt at about 100 K/ps, with springs to keep hot anions from pairing. r²SCAN then aged each by keeping whichever of over 100 local disturbances lowered it, and r²SCAN+rVV10 relaxed it to zero stress. Plain r²SCAN then relaxed its atoms once more. Each site is a random Al atom of a cell. The film only relaxes about the defect, and isn't melted or annealed with it, so an impurity that was there during growth may be bonded otherwise. Our plane-wave PAW DFT code relaxed each charge at fixed volume and spin, first in r²SCAN (500 eV) from distorted starts and from the neighbouring charges' structures, and then in HSE06 (450 eV) from the best of those, at the k-point (¼, ¼, ¼), with Γ too for the band edges. Spin–orbit coupling and zero-point motion are left out. Charged cells have Kumagai and Oba's correction, and vertical levels that of Gake et al., both in our own code, with the film's dielectric constants from perturbation theory in r²SCAN, at Γ in one to three of its cells.", "known_error": "In our tests, mostly on vacancies, H and main-group guests in oxides and nitrides, a site's thermodynamic level in HSE06 moved by 0.05 eV in VASP at the same structures (root mean square), by 0.2 in a cell four times as large, and by 0.2 with 60% more starts, which moved a mean of six sites by 0.1. Most hardly moved, and a few by 1 eV or more. Those starts moved HSE06's vertical levels by 0.4 eV, and formation energies in both HSE06 and r²SCAN by 0.2, apart from two sites in Si₃N₄. Where we compared them, HSE06's gaps of such cells lay from about 1.5 eV under measured ones (SiO₂ and AlN) to about 1 over (Nb₂O₅), so whether a level near an edge is in a real film's gap isn't settled.", "check_against_measurements": "We found no measured level of an identified defect in an amorphous nitride. In HSE06, eleven vertical levels in amorphous oxides were 0.9 eV from measured absorption, photoemission and detrapping energies (root mean square), which misses our bar of 0.6, though an absorption also has the attraction that these leave out. The error in a change was 1.2 eV, against 2.1 for predicting none. HSE06's thermodynamic levels in two silicate glasses failed against redox potentials in melts: under 80% of pairs were in order, and changes were worse than predicting none. A melt compensates each charge and these cells don't, and the errors follow the defect's charge, by about 1 eV for each unit.", "definitions": "A level is the Fermi level at which two relaxed charges are equal in energy, whatever barrier lies between them. A vertical level keeps the atoms of its first charge, and has no attraction between electron and hole. Each method's edges are its own highest filled and lowest empty levels of the same cell with nothing added. They can be tail states, and they and the film's own traps can lie on the miscoordinated atoms that a fast quench leaves. U is the level at which a charge gains an electron less that at which it loses one. It is given only at sites where every carrier is on or beside the defect, and the spin on the Au changes in both steps with no bond between anions made or broken, so its mean needn't be the difference of the mean levels. A carrier counts as spread if under about half of it lies in a sphere of 15 atoms' volume. So small a cell can't hold a shallow, hydrogen-like state. A state with no unpaired electron is spin-restricted. Each method has its own state of each charge, which is the lowest that it found, except that one with a spread carrier has to be 0.7 eV lower to count, and one with a carrier trapped elsewhere 0.5 eV. Charges that weren't tried can be lower, as the film itself can trap further carriers. A bond is any contact within 0.45 Å of the covalent radii's sum that no third atom bridges at over 80°. Formation energies have the Fermi level at the method's own valence edge, and exchange atoms with fcc Au and fcc Al. They leave out what the glass itself gained, where undoing the defect shows a gain. If the Au held all the change, its formal valence would be the charge plus 3. An atom's spin or share is that in its Voronoi cell.", "charges_tried": ["+1", "0", "−1", "−2"], "site": "4 of 6", "place_angstrom": [9.64, 6.77, 3.81], "bonds_of_the_Al_that_was_there_in_r2scan": "N at 1.87, N at 1.91, N at 1.93, N at 1.96 Å", "the_host_cells_atoms_by_number_of_bonds_in_r2scan": {"Al": {"3": 1, "4": 46, "5": 7}, "N": {"3": 2, "4": 48, "5": 4}}, "structure_before_relaxing_made_from_the_r2scan_host": {"lattice_angstrom": [[10.64, 0.032, 0.076], [0.032, 10.43, -0.013], [0.077, -0.012, 10.576]], "positions_angstrom": {"Al1": [0.08, 3.07, 1.51], "Al2": [3.07, 3.38, 2.06], "Al3": [7.61, 7.32, 9.14], "Al4": [1.9, 0.42, 2.37], "Al5": [6.91, 9.7, 7.5], "Al6": [1.07, 4.01, 9.24], "Al7": [3.05, 5.89, 10.3], "Al8": [10.5, 1.34, 9.67], "Al9": [6.31, 9.8, 10.33], "Al10": [8.02, 2.43, 0.24], "Al11": [1.27, 5.25, 1.97], "Al12": [1.9, 6.52, 4.48], "Al13": [4.07, 3.33, 9.37], "Al14": [9.0, 4.56, 8.73], "Al15": [5.57, 10.04, 2.49], "Al16": [0.2, 6.33, 6.88], "Al17": [3.34, 9.03, 0.44], "Al18": [6.84, 1.03, 5.59], "Al19": [6.19, 1.98, 8.67], "Al20": [9.83, 1.32, 5.18], "Al21": [0.32, 9.42, 4.92], "Al22": [7.14, 7.57, 1.67], "Al23": [8.48, 9.58, 3.5], "Al24": [8.55, 4.41, 5.58], "Al25": [6.03, 8.56, 4.52], "Al26": [3.07, 5.5, 7.19], "Al27": [3.93, 2.73, 6.53], "Al28": [3.9, 0.07, 8.43], "Al29": [5.58, 2.26, 0.91], "Al30": [10.1, 0.77, 2.19], "Al31": [7.27, 4.97, 2.44], "Al32": [9.98, 9.31, 7.76], "Al33": [0.58, 8.18, 1.86], "Al34": [7.62, 2.28, 3.06], "Al35": [5.61, 3.94, 4.78], "Al36": [4.65, 7.67, 8.6], "Al37": [6.13, 4.9, 7.8], "Al38": [1.31, 8.48, 9.44], "Al39": [6.55, 5.11, 10.47], "Al40": [1.56, 1.09, 7.09], "Al41": [4.76, 6.52, 5.56], "Al42": [9.36, 9.02, 0.22], "Al43": [3.12, 8.49, 3.56], "Al44": [0.72, 3.85, 6.39], "Al45": [4.42, 5.67, 2.53], "Al46": [8.21, 7.48, 5.93], "Al47": [4.45, 10.44, 5.56], "Al48": [2.36, 1.4, 10.29], "Al49": [4.65, 2.03, 3.53], "Al50": [9.65, 6.08, 0.57], "Al51": [1.67, 2.32, 4.13], "Al52": [2.36, 8.47, 6.65], "Al53": [8.63, 2.49, 7.47], "N54": [3.01, 5.25, 1.38], "N55": [9.71, 9.47, 2.03], "N56": [10.6, 0.18, 6.51], "N57": [4.95, 9.48, 0.95], "N58": [7.79, 4.22, 7.28], "N59": [4.72, 4.62, 6.38], "N60": [1.64, 5.47, 5.97], "N61": [10.68, 4.83, 8.02], "N62": [0.83, 1.36, 0.94], "N63": [3.75, 7.24, 6.98], "N64": [3.74, 6.7, 3.94], "N65": [1.8, 8.37, 4.89], "N66": [5.96, 6.11, 1.59], "N67": [8.29, 8.37, 7.62], "N68": [3.0, 1.65, 3.05], "N69": [4.53, 3.91, 3.27], "N70": [0.29, 4.58, 0.42], "N71": [9.78, 2.97, 5.95], "N72": [6.18, 9.81, 5.86], "N73": [5.14, 1.95, 5.31], "N74": [9.07, 2.22, 1.83], "N75": [2.22, 9.07, 2.0], "N76": [7.67, 8.48, 10.61], "N77": [9.43, 6.05, 5.59], "N78": [1.22, 3.64, 2.88], "N79": [6.49, 6.97, 5.33], "N80": [6.93, 3.66, 1.12], "N81": [2.08, 2.57, 5.98], "N82": [2.85, 4.7, 8.9], "N83": [5.98, 6.44, 8.87], "N84": [4.34, 1.9, 8.16], "N85": [7.38, 3.95, 4.11], "N86": [0.79, 7.99, 7.64], "N87": [1.35, 2.11, 8.81], "N88": [9.18, 2.68, 9.31], "N89": [6.01, 1.41, 2.54], "N90": [8.37, 5.76, 9.91], "N91": [7.35, 1.2, 7.38], "N92": [10.2, 10.01, 9.45], "N93": [0.72, 6.65, 3.0], "N94": [8.64, 6.3, 2.25], "N95": [5.84, 3.79, 9.25], "N96": [2.64, 10.11, 9.72], "N97": [5.47, 9.42, 8.65], "N98": [0.48, 0.73, 3.77], "N99": [3.13, 7.59, 9.82], "N100": [10.71, 7.64, 0.24], "N101": [6.7, 1.21, 10.29], "N102": [3.04, 10.24, 6.79], "N103": [3.68, 2.52, 0.43], "N104": [9.35, 8.5, 4.69], "N105": [8.22, 0.94, 4.32], "N106": [6.93, 8.87, 2.96], "N107": [4.47, 9.58, 3.95], "Au108": [9.64, 6.77, 3.81]}}, "gap_in_hse06_ev": 3.6, "gap_in_r2scan_ev": 2.86, "levels": [{"charges": "+1/0", "above_valence_edge_in_hse06_ev": 0.56, "below_conduction_edge_in_hse06_ev": 3.04, "above_valence_edge_in_r2scan_ev": 0.2}, {"charges": "0/−1", "above_valence_edge_in_hse06_ev": 1.46, "below_conduction_edge_in_hse06_ev": 2.14, "above_valence_edge_in_r2scan_ev": 0.96}, {"charges": "−1/−2", "above_valence_edge_in_hse06_ev": 1.8, "below_conduction_edge_in_hse06_ev": 1.81, "above_valence_edge_in_r2scan_ev": 1.32}], "vertical_levels": [{"from_charge": "+1", "to_charge": "0", "above_valence_edge_in_hse06_ev": 1.38, "below_conduction_edge_in_hse06_ev": 2.23}, {"from_charge": "0", "to_charge": "+1", "above_valence_edge_in_hse06_ev": -0.22, "below_conduction_edge_in_hse06_ev": 3.82, "notes_on_hse06": ["Here it lies within the valence band."]}, {"from_charge": "0", "to_charge": "−1", "above_valence_edge_in_hse06_ev": 2.26, "below_conduction_edge_in_hse06_ev": 1.35}, {"from_charge": "−1", "to_charge": "0", "above_valence_edge_in_hse06_ev": 0.78, "below_conduction_edge_in_hse06_ev": 2.82}, {"from_charge": "−1", "to_charge": "−2", "above_valence_edge_in_hse06_ev": 2.84, "below_conduction_edge_in_hse06_ev": 0.76}, {"from_charge": "−2", "to_charge": "−1", "above_valence_edge_in_hse06_ev": 1.13, "below_conduction_edge_in_hse06_ev": 2.47}], "u_by_charge_in_hse06_ev": {"0": 0.9, "−1": 0.34}, "states_in_hse06": [{"charge": "+1", "unpaired_electrons": 1, "carriers": "on or beside the defect", "lowest_of_the_charges_tried_at_fermi_levels": "below 0.56 eV", "formation_energy_in_r2scan_ev": 6.03, "correction_included_in_hse06_ev": 0.38, "bonds_of_the_added_Au": "N at 1.93, N at 2.12, N at 2.12, N at 2.23 Å", "atoms_with_most_spin": [{"atom": "N93", "spin": 0.4, "from_the_added_atom_angstrom": 2.2, "bonds": "Al at 1.82, Al at 1.87, Al at 1.89, Au at 2.23 Å"}, {"atom": "Au108", "spin": 0.25}, {"atom": "N94", "spin": 0.19, "from_the_added_atom_angstrom": 1.9, "bonds": "Al at 1.89, Al at 1.90, Au at 1.93 Å"}], "other_minima": [{"uncorrected_energy_over_this_in_hse06_ev": 0.25, "unpaired_electrons": 1}, {"uncorrected_energy_over_this_in_hse06_ev": 0.71, "unpaired_electrons": 3, "carriers": "some trapped elsewhere in the film"}, {"uncorrected_energy_over_this_in_hse06_ev": 1.25, "unpaired_electrons": 3, "carriers": "some trapped elsewhere in the film"}], "unpaired_electrons_tried_in_either_method": [1, 3], "starts": {"HSE06": 6, "r²SCAN": 21}, "largest_force_ev_per_angstrom": 0.033, "relaxed_positions_of_atoms_that_moved_over_0.15_angstrom": {"Al22": [6.5, 7.9, 1.45], "Al50": [9.78, 5.98, 0.46], "N57": [5.1, 9.18, 1.02], "N70": [0.41, 4.52, 0.35], "N77": [9.38, 6.1, 5.83], "N93": [0.88, 6.67, 2.92], "N94": [8.99, 5.74, 2.18], "N104": [9.33, 8.53, 4.85], "Au108": [9.44, 6.7, 3.8]}}, {"charge": "0", "unpaired_electrons": 0, "carriers": "on or beside the defect", "lowest_of_the_charges_tried_at_fermi_levels": "above 0.56 eV and below 1.46 eV", "formation_energy_in_r2scan_ev": 6.23, "bonds_of_the_added_Au": "N at 2.11, N at 2.12, N at 2.13, N at 2.18 Å", "other_minima": [{"uncorrected_energy_over_this_in_hse06_ev": 0.25, "unpaired_electrons": 2}], "unpaired_electrons_tried_in_either_method": [0, 2], "starts": {"HSE06": 2, "r²SCAN": 24}, "largest_force_ev_per_angstrom": 0.008, "relaxed_positions_of_atoms_that_moved_over_0.15_angstrom": {"Al1": [-0.38, 3.62, 1.81], "Al11": [1.41, 5.27, 1.89], "Al22": [6.53, 7.9, 1.46], "Al31": [7.39, 4.87, 2.44], "Al50": [9.8, 6.0, 0.49], "N54": [3.14, 5.22, 1.32], "N57": [5.12, 9.16, 1.01], "N66": [6.13, 6.11, 1.67], "N70": [0.46, 4.59, 0.34], "N77": [9.28, 6.03, 5.85], "N93": [0.94, 6.76, 2.82], "N94": [9.22, 5.28, 2.25]}}, {"charge": "−1", "unpaired_electrons": 1, "carriers": "on or beside the defect", "lowest_of_the_charges_tried_at_fermi_levels": "above 1.46 eV and below 1.80 eV", "formation_energy_in_r2scan_ev": 7.19, "correction_included_in_hse06_ev": -0.03, "bonds_of_the_added_Au": "N at 2.10, N at 2.19, N at 2.26, N at 2.43 Å", "atoms_with_most_spin": [{"atom": "Au108", "spin": 0.36}, {"atom": "N93", "spin": 0.21, "from_the_added_atom_angstrom": 2.3, "bonds": "Al at 1.79, Al at 1.84, Al at 1.85, Au at 2.26 Å"}, {"atom": "N77", "spin": 0.13, "from_the_added_atom_angstrom": 2.4, "bonds": "Al at 1.83, Al at 1.84, Al at 1.87, Au at 2.43 Å"}], "unpaired_electrons_tried_in_either_method": [1], "starts": {"HSE06": 2, "r²SCAN": 16}, "largest_force_ev_per_angstrom": 0.032, "relaxed_positions_of_atoms_that_moved_over_0.15_angstrom": {"Al1": [-0.39, 3.65, 1.79], "Al11": [1.42, 5.27, 1.91], "Al22": [6.53, 7.91, 1.45], "Al50": [9.8, 5.99, 0.45], "N54": [3.16, 5.2, 1.32], "N57": [5.11, 9.17, 1.0], "N66": [6.12, 6.12, 1.65], "N70": [0.51, 4.61, 0.33], "N77": [9.34, 6.03, 5.95], "N93": [1.01, 6.73, 2.86], "N94": [9.19, 5.27, 2.13], "Au108": [9.5, 6.72, 3.63]}}, {"charge": "−2", "unpaired_electrons": 0, "carriers": "on or beside the defect", "lowest_of_the_charges_tried_at_fermi_levels": "above 1.80 eV", "formation_energy_in_r2scan_ev": 8.52, "correction_included_in_hse06_ev": 0.18, "bonds_of_the_added_Au": "N at 2.08, N at 2.20, N at 2.48 Å", "other_minima": [{"uncorrected_energy_over_this_in_hse06_ev": 0.19, "unpaired_electrons": 0}], "unpaired_electrons_tried_in_either_method": [0, 2], "starts": {"HSE06": 2, "r²SCAN": 15}, "largest_force_ev_per_angstrom": 0.023, "relaxed_positions_of_atoms_that_moved_over_0.15_angstrom": {"Al1": [-0.38, 3.65, 1.77], "Al6": [1.04, 3.82, 9.23], "Al7": [2.84, 5.77, 10.26], "Al8": [10.59, 1.24, 9.81], "Al11": [1.44, 5.27, 1.95], "Al14": [8.96, 5.09, 8.12], "Al22": [6.54, 7.91, 1.47], "Al31": [7.4, 4.9, 2.38], "Al50": [9.81, 5.94, 0.35], "Al53": [8.7, 2.5, 7.62], "N54": [3.17, 5.17, 1.32], "N57": [5.11, 9.16, 1.01], "N58": [7.65, 4.06, 7.24], "N62": [0.88, 1.21, 0.91], "N66": [6.12, 6.12, 1.62], "N70": [0.57, 4.62, 0.32], "N77": [9.23, 6.02, 6.41], "N88": [9.28, 2.47, 9.39], "N90": [8.45, 5.81, 9.73], "N92": [10.33, 9.89, 9.49], "N93": [1.09, 6.73, 2.88], "N94": [9.17, 5.25, 2.03], "N96": [2.78, 10.06, 9.75], "Au108": [9.31, 6.73, 3.49]}}]}